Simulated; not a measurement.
{"formula": "C8H8I2", "space_group": "P2_1/c", "property": "spin–orbit splittings at the band edges", "method": {"name": "r²SCAN with spin–orbit coupling", "program": "dft", "known_error": "In our tests on 11 semiconductors with no atom heavier than tellurium, r²SCAN's split-off energies were typically 5% under the measured ones (in Carrier and Wei, arXiv:cond-mat/0403409), while its gaps are usually too narrow, and its spin splittings have had only one test against measurement (Sakano et al., arXiv:1205.3005)."}, "notes": ["The bands, and so the gap, were made self-consistent with spin–orbit coupling, with no atom moved.", "The crystal has an inversion, which with time reversal keeps every level twofold, so no band's spins are split.", "Coordinates of k are in the reciprocal axes of the conventional cell.", "The remaining notes are on the crystal's structure and ground state.", "In a crystal of molecules, the gap in r²SCAN+rVV10 was typically 35 to 45% narrower than by G₀W₀ in our tests.", "With spin–orbit coupling a gap in r²SCAN+rVV10 is usually too narrow, so it needn't be nearer the real one than the gap without."], "structure": {"cell": {"a": 9.068, "b": 4.53, "c": 11.217, "beta": 100.38}, "sites": [["C", "4e", 0.0164, 0.1934, 0.0977], ["C", "4e", 0.1249, 0.6543, 0.4745], ["C", "4e", 0.1397, 0.0418, 0.0722], ["C", "4e", 0.2551, 0.6761, 0.9498], ["H", "4e", 0.0299, 0.1528, 0.6732], ["H", "4e", 0.2492, 0.0757, 0.1281], ["H", "4e", 0.2248, 0.027, 0.3999], ["H", "4e", 0.34, 0.6361, 0.0299], ["I", "4e", 0.3816, 0.5795, 0.3305]], "relaxed_in": "r²SCAN+rVV10", "starting_structure": "a measured one from the Crystallography Open Database"}, "values": {"r²SCAN_gap_without_the_coupling_eV": 2.75, "r²SCAN_gap_with_the_coupling_eV": 2.6, "valence_top_at": "zone-boundary point k = (0.5, 0.5, −0.5)", "conduction_bottom_at": "Γ", "valence_spin_splitting_meV": 0, "valence_spin_splitting_coefficient_α_eV_Å": 0, "conduction_spin_splitting_meV": 0, "conduction_spin_splitting_coefficient_α_eV_Å": 0}, "ground_state": {"method": "r²SCAN+rVV10", "program": "dft", "energy_above_hull_meV_per_atom": 130, "magnetic_order": "none"}, "notes_on_the_results": {"notes": ["Without the coupling, neither edge is a threefold level that lies clear of the other bands, so no split-off energy is given."]}, "run_times": {"this_property": ["r²SCAN single point (36 atoms, 24 k-points): 20 s on 4 vCPUs (Intel Xeon).", "r²SCAN single point (36 atoms, 80 k-points): 12 s on 16 vCPUs (Intel Xeon).", "r²SCAN single point with band energies, 5 runs (36 atoms, 24 k-points): from 4 s (bands at 11 k-points) to 8 s (bands at 48 k-points) on 16 vCPUs (AMD EPYC), summing to 31 s.", "r²SCAN+SOC single point with band energies (36 atoms, 24 k-points, with a search for the band edges over many further k-points): 25 s on 16 vCPUs (Intel Xeon).", "Together these used 19 vCPU-minutes."]}}